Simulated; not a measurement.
{"formula": "BaNb2O6", "space_group": "Pbam", "property": "point defect", "of": {"defect": "Co on Nb's site"}, "method": {"name": "HSE06 supercell at one k-point, with the atoms held where r²SCAN left them after a search in PBEsol, and corrected for its size", "program": "VASP 6.6.1, with our DFT code for the band gap and the permittivities, and pydefect 0.10.1 for the correction", "known_error": "Twelve levels of V to Ni in five semiconductors, none an oxide or halide, lay 0.2 eV too near the valence band on average and up to 0.75."}, "notes": ["Charges from +2 to −4 were calculated, in a supercell of 72 atoms whose images lie 9.9 Å apart. There, at one mean-value k-point, away from Γ, VASP relaxed 33 defect structures with PBEsol, and then, with r²SCAN, the best at each charge that the defect held. A relaxation stops, often at its first step in the second functional, once it is predicted to gain under 4 meV more in the first or 8 meV in the second, and that gain is counted. One that runs out of steps may have up to 50 meV left. The size correction (after Kumagai and Oba) uses a static permittivity of 17 to over 200 by axis.", "VASP then ran HSE06 on six of the defect's structures and on the perfect cell, with the atoms held. Those are the states that were stable in r²SCAN or might become so, and the hybrid hasn't tested any other charge. The valence-band top is the perfect cell's highest level, moved by r²SCAN's step from its k-point to the true top, and the gap of 4.1 eV is HSE06's by our DFT code.", "Only the nearest neighbours are listed, so longer bonds may be left out.", "The remaining notes are on the crystal's structure and ground state.", "A measured crystal that otherwise matches it is reported with a distortion to a lower symmetry, which the calculated one lacks.", "In a wide-gap oxide of Ti, V, Nb, Ta, Mo or W, the gap in r²SCAN is typically 0 to 15% below the measured edge of absorption, by our tests."], "caution": "Some of these results are doubtful; see the notes after them.", "structure": {"cell": {"a": 6.13, "b": 10.47, "c": 3.897}, "sites": [["Ba", "2a", 0, 0, 0], ["Nb", "4h", 0.0447, 0.3483, 0.5], ["O", "4g", 0.0925, 0.3483, 0], ["O", "4h", 0.1136, 0.8048, 0.5], ["O", "4h", 0.1955, 0.5397, 0.5]], "relaxed_in": "r²SCAN", "starting_structure": "a measured one from the Crystallography Open Database"}, "values": {"host_band_gap_eV": 4.08, "stable_charges": [2, 1, -1, -2, -3], "transition_levels": [{"charges": "+2/+1", "above_valence_band_eV": 0.09, "below_conduction_band_eV": 3.99}, {"charges": "+1/-1", "above_valence_band_eV": 1.03, "below_conduction_band_eV": 3.05}, {"charges": "-1/-2", "above_valence_band_eV": 1.25, "below_conduction_band_eV": 2.83}, {"charges": "-2/-3", "above_valence_band_eV": 2.05, "below_conduction_band_eV": 2.03}]}, "ground_state": {"method": "r²SCAN", "program": "our DFT code", "energy_above_hull_meV_per_atom": 0, "magnetic_order": "none"}, "notes_on_the_results": {"notes": ["As the Fermi level rises through the gap, the defect's charge goes from +2 to +1, then −1, then −2, then −3. (+2/+1) lies 0.09 eV above the valence-band top and 3.99 eV below the conduction-band bottom. (+1/−1) lies 1.03 eV above the valence-band top and 3.05 eV below the conduction-band bottom. It takes more than one electron at once (negative U), and there the charge 0 lies 0.14 eV higher. (−1/−2) lies 1.25 eV above the valence-band top and 2.83 eV below the conduction-band bottom. (−2/−3) lies 2.05 eV above the valence-band top and 2.03 eV below the conduction-band bottom.", "Counting from the valence-band top, the study from r²SCAN's energies, in the same gap, has (+2/+1) at 0.58 eV; (+1/0) at 1.15 eV; (0/−1) at 1.31 eV; (−1/−2) at 1.70 eV; (−2/−3) at 2.74 eV.", "At a charge of −2, it has 6 O at 1.88 to 1.98 Å, where Nb had 6 O at 1.87 to 2.21 Å. At a charge of −3, with three unpaired electrons and 91% of the atoms' spin on one Co, it has 6 O at 1.97 to 2.22 Å, where Nb had 6 O at 1.87 to 2.21 Å. At a charge of −1, with one unpaired electron and 86% of the atoms' spin on one Co, it has 6 O at 1.79 to 2.00 Å, where Nb had 6 O at 1.87 to 2.21 Å. At a charge of +1, with three unpaired electrons and 83% of the atoms' spin on one Co and two O, it has 6 O at 1.70 to 2.04 Å, where Nb had 6 O at 1.87 to 2.21 Å. At a charge of +2, with four unpaired electrons and 70% of the atoms' spin on one Co and two O, it has 6 O at 1.72 to 1.94 Å, where Nb had 6 O at 1.87 to 2.21 Å.", "At a charge of +2, HSE06 leaves a force of 2.0 eV/Å, net of any in the perfect cell, on an atom, so that state might gain up to some tenths of an eV by relaxing.", "Where Co has a partly filled d or f shell, its levels are less sure, since its structures and spins are r²SCAN's, and a hybrid too can misplace such a shell. That near the valence-band top, and at so high a charge, (+2/+1) may not lie in the gap at all, given the error of the correction for the cell's size.", "In the study in r²SCAN, the last hole at a charge of +2 is bound hardly more deeply, if at all, than one that traps itself in the perfect crystal, which gains 0.45 eV with its self-interaction avoided. So it may belong or pass to the host, and that charge may not be stable. In such a compound of Nb, HSE06's gap may be too wide as well as too narrow, and the levels' depths err with it.", "The remaining notes are on the crystal's structure and ground state.", "The crystal's relaxation began in space group P2_1/c with 18 atoms in the primitive cell, and ended within 0.03 Å of the higher symmetry of space group Pbam."]}, "run_times": {"this_property": ["Our DFT code, r²SCAN single point (18 atoms, 36 k-points): 12 s on 4 vCPUs (AMD EPYC).", "Our DFT code, r²SCAN single point (18 atoms, 150 k-points): 9 s on 16 vCPUs (AMD EPYC).", "Our DFT code, HSE06 single point with band energies (18 atoms, 30 k-points, bands at 3 k-points): 81 s on 16 vCPUs (Intel Xeon).", "Our DFT code, r²SCAN single point with band energies (18 atoms, 84 k-points, bands at 4 k-points): 15 s on 4 vCPUs (AMD EPYC).", "Our DFT code, r²SCAN DFPT Γ-point phonons, permittivity and Born charges with their ground state (18 atoms, 36 k-points, 36-point k-mesh for the density and further k-points of its own for the field's response): 37 s on 16 vCPUs (AMD EPYC).", "Our DFT code, r²SCAN DFPT Γ-point phonons with their ground state (18 atoms, 150 k-points): 2.1 min on 16 vCPUs (Intel Xeon).", "pydefect, finite-size charge corrections, 43 runs: 2 to 4 s each on 4 vCPUs, summing to 2.0 min.", "Its runs, timed or not, include those on the perfect crystal, and the semilocal search for the defect's structures."]}}